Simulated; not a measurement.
{"series": "Loss of NiPr2 from B(NiPr2)Z2 as a radical, in the gas", "what_changes": "the ligand Z, which stays", "about": "These values are gathered from the members' own records, and the series may have further members that aren't given here. A pair of members is compared in the methods that have both. The methods disagree on it if two put it in opposite orders, each by more than any stated margin, and it's otherwise too close to tell if one is within that margin. Signs are counted likewise. A percentage is null where the mean size is within the margin. Agreement between methods doesn't show that they're right.", "quantities": [{"quantity": "the reaction's enthalpy at 298 K, in kJ/mol", "methods_and_checks": ["Single points, in Gaussian bases, on PBE0-D3(BJ) structures, with shared vibrational and spin–orbit terms. CCSD(T) is in a triple-zeta basis, with MP2's correction to quadruple zeta. A member may never have been made. The check that follows covers only the members that are marked as within it. On 36 measured main-group bond enthalpies (nearly all to H, halogens or alkyls, and none of them to Ga or In), ωB97M-V is off by a mean of 10 kJ/mol (3.1%), and passes the marks that were set beforehand."], "members": [{"member": "BH2(NiPr2) (Z = H)", "ωB97M-V": 552.1, "PBE0-D3(BJ)": 533.3, "r²SCAN-D4": 513.4, "ωB97M(2)": 552.0, "CCSD(T)": 544.2}, {"member": "BMe2(NiPr2) (Z = Me)", "ωB97M-V": 503.6, "PBE0-D3(BJ)": 478.9, "r²SCAN-D4": 456.6, "ωB97M(2)": 505.6, "CCSD(T)": 501.9}, {"member": "BCl2(NiPr2) (Z = Cl)", "ωB97M-V": 515.0, "PBE0-D3(BJ)": 490.3, "r²SCAN-D4": 465.6, "ωB97M(2)": 515.6, "CCSD(T)": 508.4}, {"member": "B(NiPr2)3 (Z = NiPr2, diisopropylamido)", "ωB97M-V": 407.6, "PBE0-D3(BJ)": 373.8, "r²SCAN-D4": 349.9, "ωB97M(2)": 400.6}], "agreement": {"margin": 4.0, "all methods": {"on_each_member's_sign": {"agree": 4, "disagree": 0}, "on_each_pair's_order": {"agree": 6, "disagree": 0}}, "PBE0-D3(BJ) against ωB97M-V": {"on_each_member's_sign": {"agree": 4, "disagree": 0}, "on_each_pair's_order": {"agree": 6, "disagree": 0}, "mean_difference": -25.5, "mean_absolute_difference_as_percent_of_the_mean_size": 5.2, "mean_absolute_difference_in_changes_between_members_as_percent_of_their_mean_size": 10.1}, "r²SCAN-D4 against ωB97M-V": {"on_each_member's_sign": {"agree": 4, "disagree": 0}, "on_each_pair's_order": {"agree": 6, "disagree": 0}, "mean_difference": -48.2, "mean_absolute_difference_as_percent_of_the_mean_size": 9.7, "mean_absolute_difference_in_changes_between_members_as_percent_of_their_mean_size": 13.4}, "ωB97M(2) against ωB97M-V": {"on_each_member's_sign": {"agree": 4, "disagree": 0}, "on_each_pair's_order": {"agree": 6, "disagree": 0}, "mean_difference": -1.12, "mean_absolute_difference_as_percent_of_the_mean_size": 0.5, "mean_absolute_difference_in_changes_between_members_as_percent_of_their_mean_size": 6.2}, "CCSD(T) against ωB97M-V": {"on_each_member's_sign": {"agree": 3, "disagree": 0}, "on_each_pair's_order": {"agree": 3, "disagree": 0}, "mean_difference": -5.4, "mean_absolute_difference_as_percent_of_the_mean_size": 1.0, "mean_absolute_difference_in_changes_between_members_as_percent_of_their_mean_size": 12.8}}}, {"quantity": "the length of the bond that breaks, in Å", "methods_and_checks": ["Relaxed in PBE0-D3(BJ), in the DFT code. On 33 measured gas-phase bond lengths, PBE0-D3(BJ) is off by a mean of 0.009 Å (0.5%), and passes the marks that were set beforehand."], "members": [{"member": "BH2(NiPr2) (Z = H)", "PBE0-D3(BJ)": 1.384}, {"member": "BMe2(NiPr2) (Z = Me)", "PBE0-D3(BJ)": 1.407}, {"member": "BCl2(NiPr2) (Z = Cl)", "PBE0-D3(BJ)": 1.388}, {"member": "B(NiPr2)3 (Z = NiPr2, diisopropylamido)", "PBE0-D3(BJ)": 1.448}]}]}